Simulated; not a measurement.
{"formula": "Ti2Nb8Mo", "space_group": "C2/m", "property": "orbital make-up of the electronic states", "method": {"name": "r²SCAN, with Löwdin's projections of the states", "program": "our DFT code", "known_error": "In our tests on 61 crystals, our DFT code and VASP agreed within 0.05 eV on a centre and 1 point on a share nine times in ten, but another choice of orbitals often changes a share by 10 to 60% of itself, and typically moves a centre by 0.1 eV, or by 0.3 for an early metal's d and 0.7 for a metal's p."}, "notes": ["Our DFT code projects the states on free atoms' orbitals, made orthogonal by Löwdin's method, and our own script averages over energy, so counts and shares are approximate.", "A shell's centre is the mean energy of the middle 80% of its filled states, over all its element's atoms, and its marks are the means around their 10% and 90% points. Its count includes its share of the bonds, so a formally empty shell has one too.", "Energies are from the Fermi level, and states are counted down to −17 eV. A shell may have gaps between its marks, so its centre is a mean and needn't be a level. Weight in a distant band can pull a mark far out, and the centre too.", "Densities of states are of both spins, and are converged to about 5%, except beside narrow peaks and in dips. Those at the Fermi level are averaged over about 0.1 eV, so beside a steep edge they take in its tail.", "The rest of the states lies in shells that aren't named, such as most elements' outer s, or in no orbital, as between the atoms. Most metals' empty p shells aren't projected on, so their neighbours' counts and shares take in part of that weight."], "values": {"filled_shells": {"Ti 3d": {"electrons_per_atom": 2.8, "centre_eV": -1.24, "lower_mark_eV": -2.8, "upper_mark_eV": -0.2}, "Nb 4d": {"electrons_per_atom": 4.3, "centre_eV": -1.72, "lower_mark_eV": -3.3, "upper_mark_eV": -0.4}, "Mo 4d": {"electrons_per_atom": 5.3, "centre_eV": -1.94, "lower_mark_eV": -3.4, "upper_mark_eV": -0.5}}, "states_at_the_fermi_level_per_eV_per_atom": 1.23, "mean_states_per_eV_per_atom_in_ranges_from_the_fermi_level": {"−1.5 to 0 eV": 1.43, "−0.3 to 0 eV": 1.35, "0 to 0.3 eV": 1.22, "0 to 1.5 eV": 0.73}, "shares_at_the_fermi_level_percent": {"Nb 4d": 57, "Ti 3d": 24, "Mo 4d": 4, "the rest": 15}, "states_at_the_fermi_level_per_eV_per_atom_of_its_element": {"Ti 3d": 1.62, "Nb 4d": 0.97, "Mo 4d": 0.55}}, "structure": {"cell": {"a": 15.482, "b": 4.617, "c": 5.41, "beta": 90.3}, "sites": [["Ti", "4i", 0.2739, 0, 0.3636], ["Nb", "4i", 0.0906, 0, 0.4414], ["Nb", "4i", 0.1792, 0, 0.8998], ["Nb", "4i", 0.3588, 0, 0.8278], ["Nb", "4i", 0.4572, 0, 0.2687], ["Mo", "2a", 0, 0, 0]], "relaxed_in": "r²SCAN", "starting_structure": "a calculated one from the Alexandria database"}, "ground_state": {"method": "r²SCAN", "program": "our DFT code", "energy_above_hull_meV_per_atom": 21, "magnetic_order": "none"}, "notes_on_the_results": {"notes": ["Within 1.5 eV of the Fermi level the density of states, per eV and atom and averaged over about 0.1 eV, is highest (1.60) at the lower end of that range. Within 1.5 eV of the Fermi level it is lowest (0.44) at +1.05 eV."]}, "run_times": {"this_property": ["Our DFT code, r²SCAN single point with density of states (11 atoms, 448 k-points, 2,700-point k-mesh for the density of states): 58 s on 16 vCPUs (AMD EPYC)."]}}